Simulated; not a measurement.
{"formula": "SnWO4", "space_group": "P2/c", "property": "spin–orbit splittings at the band edges", "method": {"name": "r²SCAN with spin–orbit coupling", "program": "dft", "known_error": "In our tests on 11 semiconductors with no atom heavier than tellurium, r²SCAN's split-off energies were typically 5% under the measured ones (in Carrier and Wei, arXiv:cond-mat/0403409), while its gaps are usually too narrow, and its spin splittings have had only one test against measurement (Sakano et al., arXiv:1205.3005)."}, "notes": ["The bands, and so the gap, were made self-consistent with spin–orbit coupling, with no atom moved.", "The crystal has an inversion, which with time reversal keeps every level twofold, so no band's spins are split.", "Coordinates of k are in the reciprocal axes of the conventional cell.", "The remaining notes are on the crystal's structure and ground state.", "The gap in r²SCAN is typically 20 to 30% too narrow, by our tests."], "caution": "The crystal's structure or ground state is in some doubt; see the notes after the results.", "structure": {"cell": {"a": 4.994, "b": 7.529, "c": 5.012, "beta": 84.58}, "sites": [["Sn", "2e", 0, 0.2174, 0.25], ["W", "2f", 0.5, 0.6405, 0.25], ["O", "4g", 0.2674, 0.2129, 0.6279], ["O", "4g", 0.2877, 0.4169, 0.0812]], "relaxed_in": "r²SCAN", "starting_structure": "a calculated one from the Open Quantum Materials Database"}, "values": {"r²SCAN_gap_without_the_coupling_eV": 2.4, "r²SCAN_gap_with_the_coupling_eV": 2.31, "valence_top_at": "zone-boundary point k = (0.5, 0.5, 0)", "conduction_bottom_at": "near k = (0.5, 0.5, 0.25)", "valence_spin_splitting_meV": 0, "valence_spin_splitting_coefficient_α_eV_Å": 0, "conduction_spin_splitting_meV": 0, "conduction_spin_splitting_coefficient_α_eV_Å": 0}, "measured": ["Measured on SnWO4 (β, cubic, P213): band gap 2.6 eV.", "Measured on SnWO4 (β (cubic), P213): band gap 2.7 eV (direct, approximate)."], "ground_state": {"method": "r²SCAN", "program": "dft", "energy_above_hull_meV_per_atom": 47, "magnetic_order": "none"}, "notes_on_the_results": {"notes": ["Without the coupling, neither edge is a threefold level that lies clear of the other bands, so no split-off energy is given.", "The remaining notes are on the crystal's structure and ground state.", "The crystal's relaxation moved far from the starting structure.", "Another structure of this formula, a measured one (COD 9007595) in space group Pnna, lies 45 meV per atom below the crystal."]}, "run_times": {"this_property": ["r²SCAN+SOC single point with band energies (12 atoms, 63 k-points, with a search for the band edges over many further k-points): 10 s on 16 vCPUs (AMD EPYC)."]}}